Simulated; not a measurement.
{"formula": "PdP2", "space_group": "C2/c", "property": "point defect", "of": {"defect": "O on P's site"}, "method": {"name": "r²SCAN supercell at one k-point, searched from several starting structures in PBEsol, corrected for its size, and set against HSE06's band edges", "program": "VASP 6.6.1, with our DFT code for the band edges and the permittivity, and pydefect 0.10.1 for the correction", "known_error": "Twenty donors' levels were 0.15 eV from measured ones on average, but the seven deeper than 0.1 eV were 0.4 off and the worst 1.4; formation energies were 0.5 eV off for Schottky and Frenkel pairs, nearly all in halides, and a like calculation of neutral oxygen vacancies was 0.8 eV off."}, "notes": ["Charges from +1 to −1 were calculated, in a supercell of 54 atoms whose images lie 10.0 Å apart. There, at one mean-value k-point, away from Γ, VASP relaxed eleven defect structures with PBEsol, and then, with r²SCAN, the best at each charge that the defect held. A relaxation stops, often at its first step in the second functional, once it is predicted to gain under 4 meV more in the first or 8 meV in the second, and that gain is counted. One that runs out of steps may have up to 50 meV left. The size correction (after Kumagai and Oba) uses a static permittivity of 18 to 21 by axis.", "O₂ is taken as no richer than at 1000 K and 1 bar, and all else is at 0 K.", "Only the nearest neighbours are listed, so longer bonds may be left out."], "caution": "Some of these results are doubtful; see the notes after them.", "structure": {"cell": {"a": 6.894, "b": 5.864, "c": 5.887, "beta": 121.67}, "sites": [["Pd", "4c", 0.25, 0.25, 0], ["P", "8f", 0.1862, 0.1241, 0.334]], "relaxed_in": "r²SCAN", "starting_structure": "a calculated one from the Materials Project"}, "values": {"host_band_gap_eV": 1.0, "stable_charges": null, "transition_levels": [{"charges": "+1/0", "above_valence_band_eV": null, "below_conduction_band_eV": null}, {"charges": "0/-1", "above_valence_band_eV": null, "below_conduction_band_eV": null}], "formation_energy_with_fermi_level_at_valence_band_top_eV": {"+1": 1.71, "0": null, "-1": 3.25}, "formation_energy_with_fermi_level_in_mid_gap_eV": null, "growth_for_these_energies": {"favours_the_defect": "most", "chemical_potentials_from_elements_at_0_K_eV": {"O": -2.77, "P": -0.49}, "in_equilibrium_with": ["solid P₂O₅ from the Materials Project", "solid Pd₃P from the Materials Project"]}, "unpaired_electrons": {"+1": 0, "0": 1, "-1": 0}}, "ground_state": {"method": "r²SCAN", "program": "our DFT code", "energy_above_hull_meV_per_atom": 0, "magnetic_order": "none"}, "notes_on_the_results": {"notes": ["Aligned by the mean electrostatic potential, HSE06's valence-band top lies 0.43 eV below r²SCAN's, and its conduction-band bottom 0.01 eV above r²SCAN's, whose gap is 0.56 eV with the supercell's settings. Unless it is said below, a deep level stays put while those edges move, so its depth changes by that edge's shift.", "At a charge of +1, it has 2 P at 1.75 to 1.79 Å, where P had 2 P at 2.22 Å and 2 Pd at 2.35 Å (of which 2 Pd are now 2.60 to 2.64 Å away), and lies 0.5 Å off the site. At a charge of −1, it has 1 P at 1.61 Å and 2 Pd at 2.35 to 2.41 Å, where P had 2 P at 2.22 Å and 2 Pd at 2.35 Å (of which 1 P is now 3.07 Å away), and lies 0.5 Å off the site.", "The following capture's numbers are only for information, and aren't settled, since the energy of one of its two charges isn't. At a charge of −1 the defect can capture a hole from the valence-band top, which frees 0.62 eV. Its luminescence isn't settled, since with the atoms held the charge of 0 came out below its relaxed state, so these numbers are only for information. The relaxation is −0.20 eV within the cell, and −0.19 eV with the correction for its size, which would put the emission's peak at 0.81 eV. This capture is at the level (0/−1), 0.62 eV above the valence-band top and 0.39 eV below the conduction-band bottom. That isn't among the levels above, since the state at a charge of 0 misses being stable by 0.15 eV where it comes nearest. In that state, with one unpaired electron, it has 2 P at 1.75 Å and 1 Pd at 2.54 Å, where P had 2 P at 2.22 Å and 2 Pd at 2.35 Å (of which 1 Pd is now 2.80 Å away), and lies 0.5 Å off the site.", "At a charge of 0 the search missed a lower structure, that of the next charge, so its energy and levels aren't settled. That charge may be the lowest in mid-gap, so the energy there isn't settled.", "These numbers aren't settled, and are only for information. The charges that came out stable are +1 and −1. With the Fermi level at the valence-band top, the formation energy came out at 2.63 eV at a charge of 0. Counted from the valence-band top, the runs put the level (+1/−1) at 0.77 eV. In mid-gap the formation energy came out at 2.21 eV.", "The remaining notes are on the crystal's structure and ground state.", "At its size, the gap in r²SCAN is typically 20 to 40% too narrow, by our tests, and can be under half the real one."]}, "run_times": {"this_property": ["Our DFT code, r²SCAN single point (6 atoms, 100 k-points): 6 s on 4 vCPUs (AMD EPYC).", "Our DFT code, HSE06 single point with band energies (6 atoms, 150 k-points, bands at 10 k-points): 81 s on 16 vCPUs (AMD EPYC).", "Our DFT code, r²SCAN single point with band energies (6 atoms, 175 k-points, bands at 4 k-points): 6 s on 4 vCPUs (AMD EPYC).", "Our DFT code, r²SCAN DFPT Γ-point phonons, permittivity and Born charges with their ground state (6 atoms, 216 k-points, 405-point k-mesh for the density and further k-points of its own for the field's response): 43 s on 16 vCPUs (AMD EPYC).", "pydefect, finite-size charge corrections, 11 runs: 2 s each on 4 vCPUs, summing to 22 s.", "Its runs, timed or not, include those on the perfect crystal, and any on an element, but not those behind its hull of competing phases."]}}